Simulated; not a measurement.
{"series": "Capture at the levels of Ni_Hf in monoclinic HfO₂", "what_changes": "the charge", "about": "These values are gathered from the members' own records, and the series may have further members that aren't given here. A pair of members is compared in the methods that have both. The methods disagree on it if two put it in opposite orders, each by more than any stated margin, and it's otherwise too close to tell if one is within that margin. Signs are counted likewise. A percentage is null where the mean size is within the margin. Agreement between methods doesn't show that they're right.", "quantities": [{"quantity": "the level above the valence band, in eV", "methods_and_checks": ["DFT, in supercells of 120 to 224 sites, with the screened hybrid HSE06, r²SCAN with 1/ε∞ of exact exchange (DD-r²SCAN), the middle-range hybrid HISS and plain r²SCAN. Each has its own band edges and its own curves, along the line between the two charges' minima. A small v is a vacancy. HSE06's levels passed their lab check, missing 55 measured ones, mostly in Si, Ge and GaN, by 0.13 eV on average (10% of the gap), while HISS's and r²SCAN's failed it. HSE06's differences within a host missed by 0.14 eV, nearly their own mean size, its only three in oxides were about 0.4 eV too shallow, and no gate oxide or silicon nitride was checked."], "members": [{"member": "(+2/+1)", "note": "Its own record has further notes. It's outside the gap in r²SCAN. The search for starts, in HSE06 or r²SCAN, met a state well under its own lowest Ni_Hf(+2), at this charge or another, in which the host had rearranged further or another defect had formed. That state wasn't taken as a start. The search for starts, in HSE06 or r²SCAN, met a state well under its own lowest Ni_Hf(+1), at this charge or another, in which the host had rearranged further or another defect had formed. That state wasn't taken as a start.", "HSE06": 0.33, "DD-r²SCAN": 0.81, "HISS": 0.81, "r²SCAN": -0.23}, {"member": "(+1/0)", "note": "Its own record has further notes. The search for starts, in HSE06 or r²SCAN, met a state well under its own lowest Ni_Hf(+1), at this charge or another, in which the host had rearranged further or another defect had formed. That state wasn't taken as a start.", "HSE06": 0.62, "DD-r²SCAN": 0.79, "HISS": 0.77, "r²SCAN": 0.5}, {"member": "(0/-1)", "note": "Its own record has further notes.", "DD-r²SCAN": 1.52, "HISS": 1.6, "r²SCAN": 0.31}, {"member": "(-1/-2)", "note": "Its own record has further notes.", "HSE06": 1.46, "DD-r²SCAN": 1.63, "HISS": 1.69, "r²SCAN": 1.2}, {"member": "(-2/-3)", "note": "Its own record has further notes.", "HSE06": 5.38, "DD-r²SCAN": 6.24, "HISS": 6.07, "r²SCAN": 4.48}]}, {"quantity": "the mean of the two charges' relaxation energies, in eV", "methods_and_checks": ["DFT, in supercells of 120 to 224 sites, with the screened hybrid HSE06, r²SCAN with 1/ε∞ of exact exchange (DD-r²SCAN), the middle-range hybrid HISS and plain r²SCAN. Each has its own band edges and its own curves, along the line between the two charges' minima. A small v is a vacancy. These missed their lab check: 20 in HSE06, mostly in GaN, were too large by 0.17 eV on average (53% of their mean), as an offset and not a factor, though changes within a host were good to 28%."], "members": [{"member": "(+2/+1)", "note": "Its own record has further notes. HSE06's, DD-r²SCAN's and r²SCAN's rest on an extended curve.", "HSE06": 0.99, "DD-r²SCAN": 1.13, "HISS": 1.31, "r²SCAN": 0.56}, {"member": "(+1/0)", "note": "Its own record has further notes.", "HSE06": 1.09, "DD-r²SCAN": 1.08, "HISS": 1.23, "r²SCAN": 0.84}, {"member": "(0/-1)", "note": "Its own record has further notes. HSE06's and r²SCAN's rest on an extended curve. In DD-r²SCAN Ni_Hf(-1) changes its electronic state on the way to the conduction band, probably as its remaining hole hops to the carrier's atom.", "HSE06": 1.26, "DD-r²SCAN": 1.35, "HISS": 1.46, "r²SCAN": 0.91}, {"member": "(-1/-2)", "note": "Its own record has further notes.", "HSE06": 1.16, "DD-r²SCAN": 1.12, "HISS": 1.29}, {"member": "(-2/-3)", "note": "Its own record has further notes. HSE06's, DD-r²SCAN's and r²SCAN's rest on an extended curve.", "DD-r²SCAN": 1.59}]}, {"quantity": "the classical barrier to capturing an electron, in eV, where the level is in the gap and the curves give one under 2.5", "methods_and_checks": ["DFT, in supercells of 120 to 224 sites, with the screened hybrid HSE06, r²SCAN with 1/ε∞ of exact exchange (DD-r²SCAN), the middle-range hybrid HISS and plain r²SCAN. Each has its own band edges and its own curves, along the line between the two charges' minima. A small v is a vacancy. These missed their lab check: half of 16 in HSE06 were 0.12 to 2.3 eV where the measured activation energy is under 0.09, so a high one doesn't show that the real capture is slow."], "members": [{"member": "(+2/+1)", "note": "Its own record has further notes. HSE06's is over 2.5."}, {"member": "(+1/0)", "note": "Its own record has further notes. HSE06's is over 2.5."}, {"member": "(0/-1)", "note": "Its own record has further notes. HSE06's is over 2.5."}, {"member": "(-1/-2)", "note": "Its own record has further notes."}, {"member": "(-2/-3)", "note": "Its own record has further notes. r²SCAN's rests on an extended curve."}]}, {"quantity": "the classical barrier to capturing a hole, in eV, where the level is in the gap and the curves give one under 2.5", "methods_and_checks": ["DFT, in supercells of 120 to 224 sites, with the screened hybrid HSE06, r²SCAN with 1/ε∞ of exact exchange (DD-r²SCAN), the middle-range hybrid HISS and plain r²SCAN. Each has its own band edges and its own curves, along the line between the two charges' minima. A small v is a vacancy. These missed their lab check: half of 16 in HSE06 were 0.12 to 2.3 eV where the measured activation energy is under 0.09, so a high one doesn't show that the real capture is slow."], "members": [{"member": "(+2/+1)", "note": "Its own record has further notes. DD-r²SCAN's rests on an extended curve.", "DD-r²SCAN": 0.03, "HISS": 0.05}, {"member": "(+1/0)", "note": "Its own record has further notes. HSE06's and DD-r²SCAN's rest on an extended curve.", "HSE06": 0.05, "DD-r²SCAN": 0.01, "HISS": 0.04, "r²SCAN": 0.03}, {"member": "(0/-1)", "note": "Its own record has further notes. HSE06's, DD-r²SCAN's, HISS's and r²SCAN's rest on an extended curve.", "HSE06": 0.01, "DD-r²SCAN": 0.01, "HISS": 0.0, "r²SCAN": 0.07}, {"member": "(-1/-2)", "note": "Its own record has further notes. HSE06's, DD-r²SCAN's and r²SCAN's rest on an extended curve.", "HSE06": 0.05, "r²SCAN": 0.03}, {"member": "(-2/-3)", "note": "Its own record has further notes. HSE06's is over 2.5."}]}]}